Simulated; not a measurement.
{"formula": "PbB2O3F2", "space_group": "P31m", "property": "Seebeck coefficient against doping and temperature", "of": {"carriers": "holes"}, "method": {"name": "Boltzmann equation at a constant relaxation time, on r²SCAN's bands with spin–orbit coupling", "program": "The DFT code and BoltzTraP2 26.3.1", "known_error": "In our only tests with gaps over 1 eV in r²SCAN, on three oxides and TiCoSb, whose gaps reach 2.2 eV, it fell short of all 14 measured coefficients, typically by a third."}, "notes": ["BoltzTraP2 interpolated the bands from 154 k-points that symmetry leaves distinct, and misses further points near the edges by about 2 meV.", "Each mass is that of one parabolic band with as many holes and the same conductivity or Seebeck coefficient.", "The values without an axis are for grains of all orientations side by side.", "While one sign of carrier conducts, the coefficient depends on how the relaxation time changes with energy, and not on its length. The second set of values has scattering in proportion to the density of states, which in doped crystals missed measurements by more, nearly always falling short, and sometimes had the wrong sign.", "Doping only moves the Fermi level in the static crystal's bands, which is crude at 10²¹ per cm³. Phonon drag and polarons are left out, and whether the crystal can be so doped or so heated isn't calculated.", "The remaining notes are on the crystal's structure and ground state.", "The gap in r²SCAN is typically 20 to 30% too narrow, by our tests.", "With spin–orbit coupling a gap in r²SCAN is usually too narrow, so it needn't be nearer the real one than the gap without."], "caution": "Some of these results are doubtful; see the notes after them.", "values": {"net_doping_per_cm3": [1e+18, 1e+19, 1e+20, 1e+21], "seebeck_coefficient_microvolt_per_K": {"300 K": [735, 538, 344, 170], "600 K": [818, 620, 422, 226], "900 K": [853, 654, 456, 258]}, "seebeck_coefficient_with_scattering_by_density_of_states_microvolt_per_K": {"300 K": [622, 424, 236, 110], "600 K": [760, 562, 366, 188], "900 K": [817, 619, 421, 229]}, "seebeck_coefficient_by_axis_microvolt_per_K": {"a": {"300 K": [746, 548, 355, 179], "600 K": [824, 625, 427, 230], "900 K": [860, 662, 464, 266]}, "c": {"300 K": [727, 529, 335, 161], "600 K": [814, 615, 417, 223], "900 K": [846, 647, 449, 251]}}, "conductivity_over_relaxation_time_1e18_per_ohm_m_s": {"300 K": [0.012, 0.12, 1.2, 11], "600 K": [0.0097, 0.097, 0.97, 9.3], "900 K": [0.0084, 0.084, 0.84, 8.1]}, "conductivity_over_relaxation_time_by_axis_1e18_per_ohm_m_s": {"a": {"300 K": [0.0077, 0.077, 0.76, 7.4], "600 K": [0.0068, 0.068, 0.68, 6.7], "900 K": [0.0061, 0.061, 0.61, 5.9]}, "c": {"300 K": [0.02, 0.2, 1.9, 17], "600 K": [0.015, 0.15, 1.5, 15], "900 K": [0.013, 0.13, 1.3, 13]}}, "fermi_level_below_the_valence_band_top_eV": {"300 K": [-0.14, -0.08, -0.02, 0.05], "600 K": [-0.36, -0.24, -0.12, 0.01], "900 K": [-0.6, -0.42, -0.24, -0.05]}, "conductivity_mass_in_electron_masses": {"300 K": [2.4, 2.4, 2.4, 2.6], "600 K": [2.9, 2.9, 2.9, 3.0], "900 K": [3.4, 3.4, 3.4, 3.5]}, "seebeck_mass_in_electron_masses": {"300 K": [6.5, 6.5, 6.7, 7.3], "600 K": [6.2, 6.2, 6.2, 6.0], "900 K": [5.4, 5.4, 5.4, 5.2]}, "highest_power_factor_over_relaxation_time_1e10_W_per_m_K2_s": {"300 K": 31, "600 K": 48, "900 K": 54}, "doping_at_that_power_factor_per_cm3": {"300 K": 1e+21, "600 K": 1e+21, "900 K": 1e+21}, "seebeck_coefficient_at_that_power_factor_microvolt_per_K": {"300 K": 170, "600 K": 226, "900 K": 258}, "gap_of_these_bands_eV": 5.22}, "structure": {"cell": {"a": 4.527, "c": 4.716}, "sites": [["Pb", "1a", 0, 0, 0], ["B", "2b", "1/3", "2/3", 0.4364], ["O", "3c", 0.3998, 0, 0.3381], ["F", "2b", "1/3", "2/3", 0.7451]], "relaxed_in": "r²SCAN", "starting_structure": "a calculated one from the Open Quantum Materials Database"}, "ground_state": {"method": "r²SCAN", "program": "dft", "energy_above_hull_meV_per_atom": 0, "magnetic_order": "none"}, "notes_on_the_results": {"notes": ["The bands have a gap of 5.22 eV, against a gap of 5.87 eV without spin–orbit coupling.", "Within 0.3 eV of their top, the valence bands have maxima at a point near k = (0.67, −0.33, 0.15) (2 valleys). Here k is in the reciprocal axes of the conventional cell. Valleys with a barrier of under 15 meV between them count as one.", "The highest power factor is sought among the dopings of 10¹⁷ to 10²¹ per cm³ that give the coefficient the carriers' own sign, and leave the Fermi level within 0.5 eV of the gap. At 300, 600 and 900 K it is still rising at one of those limits."]}, "run_times": {"this_property": ["r²SCAN+SOC single point with band energies, 2 runs (8 atoms, 5×5×5 k-mesh): 16 s (bands at 65 k-points) and 18 s (bands at 125 k-points) on 16 vCPUs (Intel Xeon).", "BoltzTraP2, band interpolation and Boltzmann transport (8 atoms, 10 bands, 154 irreducible k-points): 8 s on 4 vCPUs (AMD EPYC).", "BoltzTraP2, band interpolation and search for valleys (8 atoms, 10 bands, 154 irreducible k-points): 3 s on 4 vCPUs (AMD EPYC).", "Together these used 9.8 vCPU-minutes."]}}